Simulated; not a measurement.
{"material": "amorphous Si₈₁H₁₉ at 2.269 g/cm³", "family": "covalent amorphous films", "design": {"base": "Si", "second": "H", "second_percent": 19, "third": null, "third_percent": 0, "fourth": null, "fourth_percent": 0, "packing": 101}, "nominal_atomic_percent": {"H": 19.0, "Si": 81.0}, "method": "One cell of this glass, which learned potentials quenched from the melt and DFT then relaxed. One cell's values scatter about the glass's. Springs hindered gas molecules from forming while it was hot, and where there is Si they also hinder any O from bonding to C or H. The density is an input. So fast a quench leaves far more dangling bonds than a real film has, and the composition may really crystallise or unmix. VASP then calculated the cells in r²SCAN+rVV10 at one k-point, without spin. A cell counts as relaxed if no force is over 0.15 eV/Å. A learned potential proposes how the ions follow a strain or a field, and directions in which it slides are pinned. That can leave one cell's modulus a fifth too high. The moduli are Voigt's averages, an upper bound. Neighbours are counted within 0.4 Å of the sum of their covalent radii but not across four-membered rings, and their means are over the atoms other than hydrogen. The mean bond length averages each kind of bond's median, and leaves out bonds to hydrogen. The formation energy is from the elements' crystals and molecules, whose runs had their own cutoff and k-meshes, with no correction. The electrons' responses are plain r²SCAN's. The spectrum is of independent electrons on a finer mesh, with the empty bands raised by HSE06's shift. The index is at 633 nm, from ε∞ in a finite field, with that spectrum's dispersion. A defect's absorption can pull a cell's index below √ε∞.", "check_against_measurements": {"summary": "Against measurements on deposited films, at their measured densities, this method's mean error, and its root-mean-square error in a change, were: Young's modulus 15% high and 31% (9 cases, and 4 with no value); index 31% high and 76% (10 cases, and 7 with no value); dielectric constant κ 4% low and 23% (13 cases, and 1 with no value). Over amorphous materials of all sorts, they were 1% high and 2% for 50 bond lengths, and 1% high and 13% for 53 coordination numbers. The index did no better than predicting no change. No formation energy or thermal conductivity was compared.", "properties": {"Young's modulus": {"bar": "missed, with an error in a change of 31%, against a bar of 22% and 143% for predicting no change", "least_change_taken_as_resolved": "37%"}, "dielectric constant κ": {"bar": "missed, with an error in a change of 23%, against a bar of 15% and 40% for predicting no change", "least_change_taken_as_resolved": "27%"}, "mean bond length": {"bar": "missed, with an error in a change of 2.7% among films, against a bar of 2% and 22% for predicting no change", "least_change_taken_as_resolved": "4%"}, "mean coordination number": {"bar": "missed, with an error in a change of 13% (15% among films), against a bar of 10% and 69% for predicting no change", "least_change_taken_as_resolved": "17%"}}, "failed": {"refractive index": "an error in a change of 76%, against a bar of 3.5% and 18% for predicting no change"}}, "atoms_in_the_cell": {"H": 22, "Si": 94}, "density_g_per_cm3": 2.269, "youngs_modulus_gpa": 106.978, "mean_coordination": 4.0, "mean_bond_length_angstrom": 2.329, "formation_energy_ev_per_atom": 0.238, "pressure_gpa": 3.854, "static_dielectric_constant": 16.194, "refractive_index": 3.885, "bulk_modulus_gpa": 78.218, "shear_modulus_gpa": 42.049, "electronic_dielectric_constant": 13.809, "hse06_gap_between_levels_at_gamma_ev": 0.743, "failures": [], "structure_from_the_learned_potential": {"cubic_cell_side_angstrom": 12.49, "positions_angstrom": {"H": [[9.918, 0.869, 2.842], [11.202, 10.585, 6.497], [2.414, 9.769, 5.917], [11.342, 9.829, 9.047], [3.439, 9.935, 1.688], [7.279, 9.181, 2.492], [5.808, 11.837, 7.232], [10.133, 11.197, 0.858], [4.727, 8.22, 2.667], [9.23, 9.768, 2.629], [10.64, 11.421, 3.304], [6.131, 9.142, 4.697], [9.535, 0.098, 5.274], [10.339, 9.255, 5.183], [2.455, 11.471, 3.047], [2.159, 0.543, 6.713], [8.898, 9.871, 6.384], [4.498, 10.356, 3.683], [2.389, 2.635, 7.85], [4.598, 10.273, 6.006], [6.66, 11.003, 5.042], [2.189, 8.683, 2.608]], "Si": [[0.405, 5.369, 0.511], [4.252, 11.754, 11.923], [3.98, 5.81, 9.34], [7.721, 10.29, 11.777], [0.846, 9.093, 3.104], [10.709, 7.819, 5.285], [4.408, 0.585, 4.903], [6.458, 8.729, 7.788], [5.297, 2.508, 12.403], [1.074, 11.249, 3.933], [2.413, 3.565, 6.681], [7.098, 3.667, 9.918], [7.02, 12.352, 2.355], [10.601, 7.06, 7.434], [9.141, 1.484, 12.479], [0.131, 6.091, 8.077], [12.086, 4.591, 2.487], [5.917, 11.017, 10.508], [7.259, 1.845, 11.266], [6.013, 7.944, 5.564], [0.095, 7.562, 12.247], [0.838, 11.493, 10.667], [11.362, 1.887, 12.037], [3.562, 6.706, 0.966], [4.258, 3.96, 3.26], [0.502, 4.744, 6.154], [8.376, 3.271, 3.444], [1.018, 10.304, 8.667], [1.494, 8.027, 8.4], [4.448, 11.592, 6.662], [10.686, 7.498, 10.805], [11.854, 4.073, 11.472], [9.586, 8.47, 2.009], [7.267, 6.287, 4.486], [3.936, 2.365, 10.309], [8.492, 8.218, 11.095], [8.766, 5.127, 0.494], [10.258, 8.809, 8.872], [5.098, 0.507, 1.224], [0.363, 4.152, 9.424], [9.534, 11.724, 12.09], [12.228, 1.66, 4.813], [2.871, 0.251, 10.327], [8.372, 0.781, 5.929], [3.937, 5.307, 7.087], [7.591, 4.799, 6.261], [3.274, 7.905, 9.881], [8.929, 3.035, 5.642], [6.747, 0.465, 9.454], [12.075, 11.506, 7.267], [5.615, 2.378, 8.663], [6.844, 10.219, 1.513], [3.172, 11.229, 8.525], [9.275, 4.034, 9.196], [1.006, 5.601, 4.025], [2.659, 10.309, 0.262], [8.684, 1.402, 2.183], [7.35, 7.196, 9.301], [4.736, 9.572, 9.138], [6.55, 4.429, 0.777], [11.144, 2.775, 8.378], [1.899, 1.654, 1.947], [11.255, 0.004, 10.678], [0.472, 10.968, 0.436], [3.452, 3.136, 1.225], [8.499, 12.352, 8.059], [2.162, 8.327, 6.208], [12.482, 0.631, 1.17], [6.003, 5.715, 10.435], [11.691, 12.478, 3.247], [4.054, 2.806, 5.236], [6.485, 4.543, 3.076], [10.706, 0.468, 8.52], [1.043, 0.088, 5.853], [9.394, 6.844, 3.676], [8.704, 5.865, 7.964], [11.839, 9.055, 1.329], [5.579, 3.71, 6.733], [7.973, 7.307, 0.641], [9.971, 5.244, 11.022], [4.797, 9.673, 2.406], [11.182, 3.237, 6.12], [3.439, 0.252, 2.845], [8.446, 10.013, 7.795], [5.764, 6.518, 0.18], [3.229, 6.037, 3.327], [2.386, 8.148, 12.018], [2.574, 4.856, 0.019], [9.816, 4.849, 2.565], [0.436, 7.701, 4.81], [0.959, 3.056, 3.474], [2.584, 4.23, 10.251], [6.623, 12.431, 4.624], [3.897, 6.997, 5.421]]}}, "structure_relaxed_by_dft": {"cubic_cell_side_angstrom": 12.49, "positions_angstrom": {"H": [[9.914, 0.932, 2.958], [11.212, 10.561, 6.432], [2.461, 9.804, 5.979], [11.313, 9.885, 9.05], [3.386, 10.013, 1.672], [7.228, 9.066, 2.488], [5.821, 11.847, 7.269], [10.128, 11.143, 0.854], [4.661, 8.256, 2.579], [9.202, 9.789, 2.627], [10.653, 11.408, 3.247], [6.131, 9.165, 4.701], [9.596, 0.139, 5.289], [10.16, 9.233, 5.186], [2.507, 11.426, 3.063], [2.191, 0.531, 6.665], [8.898, 9.866, 6.394], [4.482, 10.298, 3.758], [2.357, 2.637, 7.842], [4.638, 10.245, 5.985], [6.721, 11.006, 5.124], [2.195, 8.683, 2.621]], "Si": [[0.36, 5.349, 0.564], [4.24, 11.802, 11.94], [4.016, 5.808, 9.357], [7.681, 10.282, 11.769], [0.862, 9.158, 3.094], [10.669, 7.835, 5.27], [4.441, 0.577, 4.901], [6.461, 8.715, 7.79], [5.269, 2.55, 12.403], [1.098, 11.322, 3.889], [2.424, 3.581, 6.684], [7.104, 3.652, 9.991], [7.069, 12.279, 2.365], [10.613, 7.068, 7.42], [9.146, 1.49, 0.046], [0.133, 6.085, 8.064], [12.141, 4.529, 2.567], [5.882, 11.034, 10.498], [7.248, 1.778, 11.317], [6.017, 7.951, 5.552], [0.08, 7.524, 12.245], [0.842, 11.506, 10.654], [11.346, 1.886, 12.001], [3.571, 6.704, 1.001], [4.179, 3.944, 3.256], [0.524, 4.757, 6.12], [8.324, 3.282, 3.458], [1.016, 10.278, 8.669], [1.506, 7.999, 8.419], [4.482, 11.566, 6.648], [10.714, 7.473, 10.759], [11.865, 4.068, 11.475], [9.579, 8.488, 2.002], [7.27, 6.308, 4.438], [3.937, 2.389, 10.289], [8.519, 8.237, 11.072], [8.767, 5.126, 0.494], [10.274, 8.819, 8.862], [5.159, 0.509, 1.256], [0.358, 4.15, 9.42], [9.495, 11.715, 12.117], [12.254, 1.664, 4.774], [2.875, 0.266, 10.286], [8.402, 0.804, 5.918], [3.956, 5.315, 7.102], [7.614, 4.83, 6.229], [3.286, 7.89, 9.909], [8.962, 3.063, 5.641], [6.744, 0.475, 9.435], [12.071, 11.466, 7.25], [5.621, 2.418, 8.668], [6.832, 10.157, 1.53], [3.17, 11.22, 8.495], [9.274, 4.007, 9.208], [0.936, 5.735, 4.042], [2.628, 10.317, 0.175], [8.678, 1.392, 2.238], [7.364, 7.18, 9.296], [4.724, 9.562, 9.137], [6.55, 4.425, 0.788], [11.15, 2.75, 8.363], [1.92, 1.604, 1.892], [11.209, 12.457, 10.678], [0.435, 10.963, 0.441], [3.426, 3.144, 1.178], [8.481, 12.344, 8.043], [2.172, 8.359, 6.227], [12.472, 0.651, 1.135], [6.025, 5.718, 10.487], [11.669, 0.024, 3.205], [4.061, 2.8, 5.239], [6.425, 4.546, 3.087], [10.701, 0.435, 8.501], [1.03, 0.085, 5.854], [9.43, 6.808, 3.632], [8.722, 5.848, 7.962], [11.832, 9.027, 1.325], [5.61, 3.728, 6.716], [8.005, 7.324, 0.599], [9.968, 5.233, 11.027], [4.728, 9.732, 2.406], [11.217, 3.236, 6.099], [3.49, 0.233, 2.829], [8.45, 9.999, 7.814], [5.77, 6.531, 0.229], [3.178, 6.039, 3.347], [2.373, 8.119, 12.035], [2.527, 4.881, 0.036], [9.846, 4.787, 2.542], [0.404, 7.825, 4.832], [1.138, 3.013, 3.516], [2.573, 4.252, 10.261], [6.657, 12.416, 4.625], [3.893, 7.0, 5.424]]}}, "run_times": ["melt and quenches on learned NEPs in LAMMPS, and an anneal on PET-MAD-S 1.6, 6 runs (115 to 116 atoms): 4,741 to 6,212 s each on 4 vCPUs (AMD EPYC).", "r²SCAN+rVV10 relaxation in VASP, 6 runs (115 to 116 atoms): 275 to 508 s each on 16 vCPUs (AMD EPYC).", "r²SCAN response to a field in VASP, 4 runs (115 to 116 atoms): 710 to 1,316 s each on 16 vCPUs (AMD EPYC).", "r²SCAN+rVV10 force constants in VASP, 4 runs (115 to 116 atoms): 337 to 911 s each on 16 vCPUs (AMD EPYC).", "r²SCAN+rVV10 elastic constants in VASP, 6 runs (115 to 116 atoms): 422 to 846 s each on 16 vCPUs (AMD EPYC, Intel Xeon).", "HSE06 levels in VASP, 4 runs (115 to 116 atoms): 61 to 118 s each on 16 vCPUs (AMD EPYC).", "r²SCAN optical spectrum in VASP, 4 runs (115 to 116 atoms): 270 to 364 s each on 16 vCPUs (AMD EPYC)."]}